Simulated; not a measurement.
{"fragment": "SiCl2N(CH3)2", "formula": "SiC2H6NCl2", "face": "Mo₅Si₃(110)", "about": "Part of a network of reactions for the thermal atomic layer deposition of Mo5Si3 on itself. The slab was cut from the crystal at rev-vdW-DF2's lattice (a = 9.661, c = 4.905 Å), and is 6.8 Å thick, with its lowest 39% of atoms held and Si outermost. In rev-vdW-DF2 it had the lowest surface energy of 18 endings of 3 low-index faces that aren't polar, each in its smallest cell, at chemical potentials midway between those of the film's equilibria with its two neighbouring solids. In rev-vdW-DF2's tests of this slab with Cl, CO and an adatom, a finer k-mesh than the energies' moved an energy of adsorption by up to 0.01 eV (0.7%), a wider cell (where the site was the same) by 0.010 eV (0.5%), and more held layers by 0.11 eV (5.8%), where the percentages are of those energies' mean size.", "method": "Plane-wave PAW DFT. rev-vdW-DF2 made the structures and vibrations, from starts that learned potentials proposed, and r²SCAN+rVV10, optB88-vdW and RPBE are single points on those structures. optB88-vdW is close kin to rev-vdW-DF2, so their agreement shows little, and RPBE has no dispersion, so it binds large fragments too weakly. A star marks what is adsorbed. Each fragment is alone in its cell on a clean face, where a film that grows is crowded and rough. Energies are electronic, with no zero-point energy unless they say so. The slab is Mo30Si24, with its lowest 21 atoms held, in a cell of 1.01 nm² by 25 Å, with a dipole correction. Its k-mesh is 2×2 shifted for structures and 3×3 for energies, which are extrapolated from a Gaussian smearing of 0.2 eV. Each energy had a search for lower electronic states. rev-vdW-DF2's also tested for a magnet, and the other methods have spin only where it found one. Free molecules and solids were relaxed in rev-vdW-DF2 too, in cells and meshes of their own, and each method has one cutoff for them and the slab. Atoms count as bonded within 1.22 times the sum of their covalent radii plus 0.1 Å, and hollows of different stacking aren't told apart. Wavenumbers are with the slab held still, so by the reduced mass the stretch of a bond to one of its atoms is too low, by up to about half where that atom is much the lighter.", "search": "The learned potential PET-MAD relaxed 112 starts, which were made by docking it at random sites. It then tried 96 changes to the lowest. Another learned potential relaxed 144 more starts. DFT relaxed 5 of the proposed structures.", "known_errors": ["Against 9 binding energies of H, O and small molecules on Ru, Rh and Ir, derived from measurements, the mean absolute error was 0.33 eV (29% of the mean size) in rev-vdW-DF2, 0.49 (43%) in r²SCAN+rVV10, 0.33 (29%) in optB88-vdW and 0.29 (25%) in RPBE. In rev-vdW-DF2, all of them were too strong. RPBE's error is mostly that of NH₃ and two alkanes, which it binds too weakly or not at all. In rev-vdW-DF2, 7 differences between them of over 0.2 eV (0.61 on average) were 25% off, and 100% had the right sign. So rev-vdW-DF2 missed our pass mark (0.2 eV and 25%, with differences under 50% off and 85% right in sign). Trends between faces are barely tested. No measured case had a halogen, a precursor or a large ligand, or was on Mo or a compound.", "A random 75 early fragments were searched again, about three times as hard and from another seed. In rev-vdW-DF2 that found a state over 0.1 eV lower (3% of a mean formation energy) in 6 of them, by at most 0.8 eV. The larger ones among them had had about 50 to 65 starts on PET-MAD, where later ones have 112."], "first_starts_that_became_something_else_on_PET-MAD": {"SiClN(CH3)2* + Cl*": 14, "SiN(CH3)2* + 2 Cl*": 4}, "formation_energy_eV": {"reaction": "2 CH4(g) + NH3(g) + SiH4(g) + 2 HCl(g) → SiCl2N(CH3)2* + 5.5 H2(g)", "rev-vdW-DF2": -1.7, "r²SCAN+rVV10": -1.55, "optB88-vdW": -1.83, "RPBE": 0.52, "range": "2.35 eV, 168% of their mean size (0.28 eV without RPBE)", "signs": "differ, but only by RPBE's"}, "in_rev-vdW-DF2": {"bonded": "N to 1 Mo; Si to 2 Mo", "bonds_to_the_slab_Å": {"N5–Mo(s)": [2.44], "Si10–Mo(s)": [2.47, 3.08]}, "own_bonds_Å": {"C1–N5": 1.49, "N5–C6": 1.49, "N5–Si10": 1.83, "Si10–Cl11": 2.13, "Si10–Cl12": 2.12}, "bader_charge_e": -0.32, "bader_charges_e": {"C1": 0.29, "N5": -1.35, "C6": 0.28, "Si10": 1.83, "Cl11": -0.75, "Cl12": -0.75}, "work_function_eV": {"clean": 4.92, "with_it": 4.8}, "d_band_centre_of_the_bonded_atoms_when_clean_eV": -0.32, "largest_move_of_a_slab_atom_Å": 0.33, "wavenumbers_cm-1": "27 57 80 110 127 161 187 202 243 258 292 327 352 397 440 468 481 598 887 993 1064 1089 1126 1197 1379 1403 1413 1424 1435 1443 2907 2918 2976 2979 3008 3045", "poses_and_their_eV_above_it_on_the_structures_mesh": [["N to 1 Mo; Si to 2 Mo", 0.0], ["N to 1 Si; Si to 1 Mo and 1 Si", 0.03], ["Si to 1 Mo; Cl to 1 Mo", 0.3]], "structure_Å": "C1 0.00 0.00 2.63; H2 0.99 0.48 2.65; H3 -0.75 0.73 2.30; H4 -0.26 -0.33 3.65; N5 0.04 -1.17 1.71; C6 1.13 -2.05 2.21; H7 0.98 -2.27 3.28; H8 2.10 -1.55 2.09; H9 1.16 -3.00 1.66; Si10 -1.52 -2.09 1.49; Cl11 -1.48 -3.58 3.02; Cl12 -2.98 -0.80 2.32; Mo(s) 0.19 -0.76 -0.69; Mo(s) -1.72 -2.77 -0.87"}, "run_times": ["a search for a fragment's poses with the learned potential PET-MAD (66 atoms): 573 s on 16 vCPUs (AMD EPYC).", "relaxations with a learned potential, and not DFT (66 atoms): 30 s on one shared H100.", "rev-vdW-DF2 relaxation of a slab, 6 runs (54 to 66 atoms): 20 to 163 s each on 16 vCPUs (AMD EPYC, Intel Xeon).", "rev-vdW-DF2 single point on a slab, with a search for lower electronic states, 4 runs (54 to 66 atoms): 17 to 481 s each on 16 vCPUs (AMD EPYC, Intel Xeon).", "r²SCAN+rVV10 single point on a slab, with a search for lower electronic states, 2 runs (54 to 66 atoms): 51 to 218 s each on 16 vCPUs (AMD EPYC, Intel Xeon).", "optB88-vdW single point on a slab, with a search for lower electronic states, 2 runs (54 to 66 atoms): 41 to 65 s each on 16 vCPUs (Intel Xeon).", "RPBE single point on a slab, with a search for lower electronic states, 2 runs (54 to 66 atoms): 38 to 41 s each on 16 vCPUs (Intel Xeon).", "rev-vdW-DF2 force constants of an adsorbate by finite differences in the DFT code, 2 runs (66 atoms): 503 to 819 s each on 16 vCPUs (Intel Xeon)."]}